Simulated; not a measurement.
{"formula": "Pd6Pt3Sn", "space_group": "P2_1/m", "property": "relaxed structure and formation energy", "method": {"name": "r²SCAN", "program": "dft", "known_error": "On alloys and other crystals with few anions or none in our tests, it missed measured formation enthalpies by 0.05 eV per atom and volumes by 1.5% on average. Its competing phases and elements may have used any of our builds. Put on one zero, their energies agreed within 0.13 meV per atom in nine of ten, but about one magnetic run in fifty ended in another state."}, "notes": ["A learned potential took the relaxation's first steps, and DFT finished it. No distortion of lower symmetry was looked for, except any that an order of spins or orbitals brings, so the crystal may be unstable against one.", "The values with spin–orbit coupling rest on a further run, with no atom moved. All the others leave it out.", "The hull is built from a list of measured and predicted phases of these elements, in the same method. Most of those were relaxed by a learned potential and then loosely by DFT, which in a few left the potential's cell as it was.", "In our tests the cohesive energies of 22 transition metals missed by 0.4 eV per atom on average, and a compound carries its elements' errors in proportion.", "The states at the Fermi level are averaged over about 0.1 eV.", "A label such as Pd1 counts that element's sites, in the structure's order.", "The formation energy is relative to fcc Pd (ferromagnetic in r²SCAN, unlike the real metal; the moments lower that metal by about 10 meV per Pd atom), fcc Pt and grey Sn.", "Our list of phases has no other structure of this formula, so none was compared.", "r²SCAN puts grey tin, the reference for Sn, about 0.1 eV per atom too far below white tin, the metal (against the real difference in Mehl et al., arXiv:2010.07168). So a metal's formation energy can be about 0.1 eV too high for each Sn atom, as our fit to measured intermetallics also finds, with a wide scatter. That changes its energy above the hull only where elemental Sn is a competing phase.", "This is the lowest state found from 14 collinear starts."], "values": {"formation_energy_eV_per_atom": -0.18, "energy_above_hull_meV_per_atom": 47, "cohesive_energy_eV_per_atom": 4.67, "band_gap_eV": 0.0, "states_at_fermi_level_per_eV_per_atom": 1.16, "unenhanced_sommerfeld_coefficient_mJ_per_K2_per_mol_of_atoms": 2.73, "density_g_per_cm3": 14.39, "volume_Å3_per_atom": 15.49, "magnetic_order": "none", "formation_energy_with_spin_orbit_eV_per_atom": -0.18, "band_gap_with_spin_orbit_eV": 0.0, "states_at_fermi_level_with_spin_orbit_per_eV_per_atom": 1.09, "dimensions_of_bonding": 3, "is_polar": false, "nearest_neighbours_Å": {"Pt–Sn": 2.66, "Pd–Sn": 2.68, "Pd–Pt": 2.71, "Pd–Pd": 2.73}, "neighbours": {"Pd1": "3 Sn (2 at 2.73 and 1 at 2.84 Å), 6 Pd (2 at 2.78, 3 at 2.84 and 1 at 2.86 Å) and 3 Pt (1 at 2.86 and 2 at 2.88 Å) [cuboctahedron]", "Pd2": "6 Pt (1 at 2.72, 2 at 2.76 and 3 at 2.81 Å) and 6 Pd (4 at 2.79, 1 at 2.84 and 1 at 2.86 Å) [cuboctahedron]", "Pd3": "1 Sn at 2.68 Å, 6 Pd at 2.73 to 2.88 Å and 5 Pt (2 at 2.75, 1 at 2.79 and 2 at 2.80 Å) [cuboctahedron]", "Pd4": "6 Pd at 2.73 to 2.84 Å and 6 Pt at 2.79 to 2.83 Å [cuboctahedron]", "Pd5": "3 Sn (2 at 2.72 and 1 at 2.96 Å), 6 Pd (3 at 2.78, 1 at 2.81 and 2 at 2.88 Å) and 3 Pt (2 at 2.82 and 1 at 2.85 Å) [cuboctahedron]", "Pd6": "4 Pt (1 at 2.71, 1 at 2.74 and 2 at 2.81 Å), 2 Sn at 2.71 Å and 6 Pd at 2.79 to 2.84 Å [cuboctahedron]", "Pt1 and Pt2": "9 Pd at 2.72 to 2.86 Å and 3 Pt at 2.76 to 2.82 Å [cuboctahedron]", "Pt3": "1 Sn at 2.66 Å, 9 Pd at 2.71 to 2.88 Å and 2 Pt at 2.78 Å [cuboctahedron]", "Sn": "1 Pt at 2.66 Å, 9 Pd at 2.68 to 2.96 Å and 2 Sn at 3.22 Å [cuboctahedron]"}, "lowest_mixture_of_other_formulas": [{"formula": "Pd4Pt2Sn", "space_group": "C2/m", "share_of_atoms": 0.467, "formation_energy_eV_per_atom": -0.308, "structure_is_from": "Alexandria"}, {"formula": "PdPt", "space_group": "R-3m", "share_of_atoms": 0.333, "formation_energy_eV_per_atom": -0.04, "structure_is_from": "the Materials Project"}, {"formula": "Pd5Sn", "space_group": "Cmme", "share_of_atoms": 0.2, "formation_energy_eV_per_atom": -0.353, "structure_is_by_analogy": true}], "energy_above_that_mixture_meV_per_atom": 47}, "structure": {"cell": {"a": 8.763, "b": 3.969, "c": 8.907, "beta": 91.41}, "sites": [["Pd", "2e", 0.1386, 0.25, 0.1886], ["Pd", "2e", 0.2509, 0.25, 0.4926], ["Pd", "2e", 0.3596, 0.25, 0.7955], ["Pd", "2e", 0.6546, 0.25, 0.7048], ["Pd", "2e", 0.7575, 0.25, 0.0026], ["Pd", "2e", 0.8412, 0.25, 0.3091], ["Pt", "2e", 0.4493, 0.25, 0.0982], ["Pt", "2e", 0.5452, 0.25, 0.4029], ["Pt", "2e", 0.9508, 0.25, 0.5966], ["Sn", "2e", 0.0669, 0.25, 0.8757]], "relaxed_in": "r²SCAN", "before_relaxation": {"source": "a calculated one from the Alexandria database", "space_group": "P2_1/m", "cell": {"a": 8.833, "b": 4.011, "c": 8.988, "beta": 91.5}, "sites": [["Pd", "2e", 0.139, 0.25, 0.1895], ["Pd", "2e", 0.2511, 0.25, 0.4938], ["Pd", "2e", 0.3602, 0.25, 0.7963], ["Pd", "2e", 0.6548, 0.25, 0.7036], ["Pd", "2e", 0.7567, 0.25, 0.0017], ["Pd", "2e", 0.841, 0.25, 0.3085], ["Pt", "2e", 0.4493, 0.25, 0.0984], ["Pt", "2e", 0.545, 0.25, 0.4025], ["Pt", "2e", 0.9511, 0.25, 0.596], ["Sn", "2e", 0.0668, 0.25, 0.8763]]}}, "run_times": {"relaxation_and_ground_state": ["The learned potential PET-MAD, first guess at the structure, which DFT may not use (20 atoms): 10 s on 4 vCPUs (AMD EPYC).", "r²SCAN single point (20 atoms, 36 k-points, spin-polarised): 61 s on 4 vCPUs (Intel Xeon).", "r²SCAN single point, 24 runs: from 6 s (20 atoms, 96 k-points, light settings) to 2.4 min (20 atoms, 288 k-points, spin-polarised) on 16 vCPUs, summing to 21 min.", "r²SCAN relaxation, 2 runs (20 atoms, 126 k-points, spin-polarised, 5 steps): 1.8 to 2.5 min each on 16 vCPUs (Intel Xeon).", "r²SCAN single point with band energies (20 atoms, 168 k-points, bands at 226 k-points): 73 s on 16 vCPUs (Intel Xeon).", "r²SCAN single point with density of states (20 atoms, 72 k-points, 576-point k-mesh for the density of states): 28 s on 16 vCPUs (AMD EPYC).", "r²SCAN+SOC single point with density of states (20 atoms, 72 k-points, 576-point k-mesh for the density of states): 2.4 min on 16 vCPUs (Intel Xeon).", "Together these used 8.0 vCPU-hours."]}}